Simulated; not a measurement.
{"material": "amorphous Si₇₉B₂₁ oxide", "nominal_atomic_percent": {"B": 7.25, "O": 65.46, "Si": 27.29}, "how_its_cells_were_made": "The learned potential PET-MAD-S 1.6 cooled 6 melts of about 100 atoms (starting temperature 4300 to 4500 K) at 120 K/ps, with its pressure corrected to DFT's, to 45% of their starting temperature, and then to 300 K in a few ps. VASP, in r²SCAN+rVV10 without spin, then relaxed each glass's atoms and volume at 0 K. Springs kept the hot anions from pairing. So fast a quench leaves more disorder than a real glass has, and the composition may really crystallise or unmix.", "cell": "Number 5 of 6. One cell's values scatter about the glass's.", "atoms_in_the_cell": {"B": 8, "O": 66, "Si": 27}, "structure": {"method": "A learned potential's quench, last relaxed in r²SCAN+rVV10 by our DFT code.", "cubic_cell_side_angstrom": 11.347, "positions_angstrom": {"B": [[6.54, 2.65, 3.99], [8.15, 5.46, 7.65], [10.96, 2.06, 9.65], [4.2, 3.55, 4.24], [2.92, 5.98, 9.65], [3.29, 10.9, 4.64], [10.82, 5.4, 10.06], [5.49, 10.14, 4.51]], "O": [[3.3, 9.29, 10.34], [10.95, 4.84, 8.82], [0.52, 6.48, 6.76], [0.88, 1.5, 3.37], [5.73, 4.64, 9.75], [1.69, 6.57, 9.65], [3.39, 6.4, 2.32], [11.25, 3.49, 2.07], [11.07, 4.71, 11.2], [0.69, 1.7, 10.46], [3.18, 4.73, 9.1], [8.38, 0.12, 6.03], [5.46, 8.83, 9.48], [7.45, 3.53, 4.57], [11.18, 2.17, 8.33], [8.98, 2.93, 6.89], [4.15, 9.83, 4.56], [4.86, 2.48, 8.54], [2.47, 11.09, 5.71], [10.54, 10.49, 4.83], [3.98, 2.94, 10.85], [5.2, 2.64, 4.25], [2.11, 4.34, 0.72], [0.77, 6.02, 2.13], [5.12, 8.08, 0.7], [6.92, 1.66, 3.15], [7.01, 1.73, 9.89], [10.51, 6.73, 10.15], [2.91, 3.08, 4.15], [3.78, 9.97, 7.73], [4.57, 4.17, 1.69], [3.97, 6.64, 10.23], [1.33, 10.7, 0.79], [6.38, 0.16, 7.91], [5.92, 11.13, 5.34], [10.94, 9.44, 2.41], [0.24, 8.66, 8.87], [1.95, 6.79, 4.47], [8.13, 1.74, 0.87], [9.53, 1.73, 3.16], [10.78, 0.95, 1.18], [8.0, 3.99, 10.86], [1.82, 8.67, 6.4], [7.95, 5.81, 8.95], [4.5, 4.89, 4.18], [8.15, 10.88, 2.33], [0.66, 8.3, 0.15], [1.38, 10.8, 8.06], [7.19, 4.73, 6.97], [10.94, 10.82, 10.14], [8.82, 8.81, 3.82], [6.63, 2.1, 6.42], [7.01, 6.39, 11.3], [10.78, 1.32, 5.98], [3.28, 0.43, 3.61], [6.29, 9.46, 3.66], [2.88, 2.08, 1.72], [11.12, 8.01, 4.74], [4.75, 0.15, 9.78], [7.52, 8.37, 1.63], [9.67, 2.15, 10.13], [11.26, 3.99, 6.42], [10.21, 10.53, 7.54], [1.93, 8.47, 2.39], [6.01, 6.29, 2.41], [9.32, 5.79, 7.01]], "Si": [[6.44, 7.27, 1.18], [8.21, 2.39, 10.76], [1.97, 6.91, 2.84], [11.33, 10.24, 8.67], [10.38, 9.18, 3.91], [10.86, 5.34, 7.26], [9.98, 11.27, 6.11], [0.6, 4.67, 1.21], [3.38, 3.38, 0.92], [4.45, 8.13, 10.59], [0.89, 9.26, 1.43], [4.43, 3.72, 9.51], [7.69, 9.42, 2.85], [10.57, 2.61, 6.91], [4.64, 5.47, 2.67], [2.47, 1.77, 3.26], [0.33, 0.36, 11.32], [7.15, 5.21, 10.22], [4.34, 10.02, 9.25], [5.76, 1.19, 9.03], [7.59, 3.38, 6.18], [2.36, 10.09, 6.97], [8.23, 1.15, 2.36], [0.5, 7.63, 10.06], [1.03, 7.5, 5.61], [10.97, 1.94, 2.45], [6.86, 0.5, 6.41]]}}, "density": {"method": "The volume that VASP's r²SCAN+rVV10 gave after the learned potential's quench.", "known_error": "It was 4% from the measured density (root mean square) in 45 oxide glasses and dense films.", "g_per_cm3": 2.16}, "thermal_conductivity": {"method": "Calculated by the harmonic theory of Allen and Feldman, in r²SCAN+rVV10 without spin, by our plane-wave PAW DFT code. That relaxed the cell's atoms again at its volume, to 0.003 eV/Å, and found its force constants by perturbation theory, at 500 eV and Γ. They were interpolated to 4×4×4 wavevectors, with the long-ranged forces of the Born charges. A mode's diffusivity sums its couplings to the others by the heat flux, and we gave that sum's delta function a Gaussian's standard deviation of 1.6 meV, which is four spacings of the lower half of the modes. The modes have Bose–Einstein statistics, and the structure is frozen at every temperature. Anharmonicity, the long free paths of sound waves, any electrons' heat and a film's interfaces are left out.", "known_error": "It usually reads low, and it failed its check on films. For about 55 bulk oxide glasses at room temperature, it gave a median 0.8 of the measured value, and 0.65 to 1.1 for eight in ten. About a quarter of those were measured as diffusivities, which we multiplied by our own heat capacities. For 19 oxide and nitride films the median was 0.8 too, but that range was 0.5 to 1.6, and it predicted the changes between one laboratory's films no better than assuming none. In–Zn and In–Ga–Zn oxides read 0.45 to 0.75, and no oxide of Hf or Zr could be checked. Other temperatures are nearly unchecked, and the cold values can be much lower still, as Si₃N₄'s was at 100 K.", "at_300_k_w_per_m_k": 0.824, "along_x_y_and_z_at_300_k_w_per_m_k": [0.725, 0.864, 0.884], "by_temperature_w_per_m_k": {"100 K": 0.405, "150 K": 0.563, "200 K": 0.676, "250 K": 0.76, "300 K": 0.824, "400 K": 0.916, "500 K": 0.975, "600 K": 1.01}}, "dielectric_response": {"method": "Perturbation theory in r²SCAN+rVV10 by our DFT code, on a shifted 2×2×2 mesh, with the ions' part from the harmonic modes at Γ. One soft mode can dominate that part in a cell.", "known_error": "These weren't themselves checked against measurements. In 356 oxide cells both constants were a median 2% above those of a method in VASP, whose static constant erred by about 25% against measured oxides. That one was 1.6 to 1.8 times too high for five of nine films with much La or Zr, and only 0.4 to 0.6 of the four highest measured constants, those of Nb₂O₅, SrTa₂O₆, LaLuO₃ and a bismuth borate.", "electronic_dielectric_constant": 2.14, "static_dielectric_constant": 3.71, "mean_born_charges_e": {"B": 2.23, "O": -1.59, "Si": 3.22}}, "run_times": ["r²SCAN+rVV10 relaxation, perturbation theory with a field and Allen–Feldman sums in our DFT code (101 atoms): 351 s on 16 vCPUs (AMD EPYC)."]}